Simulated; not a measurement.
{"formula": "Ni7As2Te", "space_group": "I4/mmm", "property": "optical response and colour of a metal", "method": {"name": "r²SCAN", "program": "dft", "known_error": "In our tests on 21 metals, its reflectance near 633 nm missed the measured one by 4 percentage points in the median, but by 19 to 28 in copper, TiN and AuAl₂, and in an earlier test by 38 in VN."}, "notes": ["The spectrum is that of independent particles, without local fields or spin–orbit coupling. The free electrons' damping isn't calculated, but taken as 0.1 eV. The transitions between bands are smeared by 0.1 eV, and their lifetimes, which would smooth peaks and dips, are left out.", "A reflectance is a flat surface's at normal incidence, and the colour is that of its mirror reflection in daylight. They and ε are means over polarisations. The film is free-standing and has that mean ε, and the sunlight is AM1.5G. The sphere is far smaller than the wavelength, and a value for a range is a mean over photon energy. The dip is the lowest clear local minimum from 390 to 750 nm, and its place is only rough.", "The lowest plasmon is taken as the first energy at which ε₁ rises through zero with an ε₂ under 2, or under 5 if that zero is sharp. The strongest peak of energy loss can lie far higher. Over 8 eV ε₁ often grazes zero, so the plasmon can be many eV wide, and another zero could have counted. Its energy hasn't been tested against measurement."], "structure": {"cell": {"a": 3.83, "c": 17.787}, "sites": [["Ni", "2a", 0, 0, 0], ["Ni", "4d", 0, 0.5, 0.25], ["Ni", "8g", 0, 0.5, 0.0995], ["As", "4e", 0, 0, 0.1733], ["Te", "2b", 0, 0, 0.5]], "relaxed_in": "r²SCAN", "starting_structure": "a calculated one from the Alexandria database"}, "values": {"unscreened_plasma_energy_of_free_electrons_eV": 4.3, "least_unscreened_plasma_energy_over_polarisations_eV": 1.96, "polarisation_of_plasmon_and_onset": "across c", "lowest_plasmon_eV": 20.88, "interband_onset_eV": null, "reflectance_percent": {"450 nm": 40, "550 nm": 50, "633 nm": 54, "650 nm": 54}, "permittivity_at_633_nm": {"ε1": -3.3, "ε2": 15}, "dip_in_reflectance": {"wavelength_nm": 470, "reflectance_percent": 39}, "interband_ε2": {"0.5 eV": 106, "0.75 eV": 35, "1 eV": 28, "1.25 eV": 22, "1.5 eV": 19, "2 eV": 15, "3 eV": 13, "5 eV": 6.1}, "plasmonic_quality_−ε1/ε2_at_633_nm": 0.21, "colour_CIELAB": {"L*": 75, "a*": 3, "b*": 10, "C*": 10}, "sunlight_absorbed_by_an_opaque_piece_percent": 42, "daylight_through_a_10_nm_film_percent": 34, "width_of_hyperbolic_range_eV": 0.0, "absorption_of_a_small_sphere_in_water_um2_per_um3": {"400 to 700 nm": 19, "700 to 1350 nm": 6.6}, "mean_interband_ε2_from_800_to_2500_nm": 36}, "ground_state": {"method": "r²SCAN", "program": "dft", "energy_above_hull_meV_per_atom": 87, "magnetic_order": "none"}, "notes_on_the_results": {"notes": ["The free electrons' plasma energy is 4.30 eV (5.1 across c and 2.0 along c). The plasmon is given for light polarised across c, where the crystal conducts best. That polarisation's ε₁ first rises through zero at 2.42 eV, but with an ε₂ of 10 that is too damped to count as a plasmon. The lowest zero that is sharp, or has little loss, is the plasmon at 20.88 eV.", "Up to 8 eV, the mean ε₂ of the transitions between bands has local peaks of 14 at 3.2 eV and 7.6 at 5.9 eV. For light polarised across c, the ε₂ of the transitions between bands is already over 1 at 0.3 eV, the lowest energy that is looked at, so no onset is given. A clear window, in which it stays under 1 just above the plasmon, is looked for only where the plasmon lies under 5 eV.", "At 633 nm, depending on the polarisation, it reflects 51% across c and 59% along c, a contrast of 7 points by the unrounded values.", "Between 0.5 and 5 eV, a small sphere of it in water absorbs with its most prominent peak at 4.40 eV, where its cross-section for each volume is 65 μm² per μm³ and ε is −0.59 + 5.6i. The sphere's plasmon needs ε₁ near −3.5 and a small ε₂.", "From 3.19 eV to 3.51 eV, ε₁ is negative for one polarisation and positive for another, and that is the widest of several such stretches. But to count as hyperbolic it has to be larger in size than ε₂ in both, and no such range is 0.05 eV wide. Within that stretch it comes nearest at 3.35 eV, where ε is −1.8 + 12i across c and 1.9 + 13i along c."]}, "run_times": {"this_property": ["r²SCAN single point with independent-particle optics (10 atoms, 512 k-points, 167 bands, k·p interpolation between the k-points): 3.7 min on 4 vCPUs (Intel Xeon)."]}}